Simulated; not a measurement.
{"formula": "CaCd3Br8", "space_group": "R-3m", "property": "relaxed structure and formation energy", "method": {"name": "r²SCAN+rVV10", "program": "dft", "known_error": "On layered crystals in our tests, it missed measured formation enthalpies by 0.08 eV per atom and volumes by 1.9% on average. Its competing phases and elements may have used any of our builds. Put on one zero, their energies agreed within 0.13 meV per atom in nine of ten, but about one magnetic run in fifty ended in another state."}, "notes": ["A learned potential took the relaxation's first steps, and DFT finished it. No distortion of lower symmetry was looked for, except any that an order of spins or orbitals brings, so the crystal may be unstable against one.", "The hull is built from a list of measured and predicted phases of these elements, in the same method. Most of those were relaxed by a learned potential and then loosely by DFT, which in a few left the potential's cell as it was.", "A label such as Br1 counts that element's sites, in the structure's order.", "The formation energy is relative to fcc Ca, hcp Cd and solid Br₂.", "Our list of phases has no other structure of this formula, so none was compared.", "The gap of a halide in r²SCAN+rVV10 is typically 25 to 35% too narrow, by our tests."], "values": {"formation_energy_eV_per_atom": -1.352, "energy_above_hull_meV_per_atom": 9, "cohesive_energy_eV_per_atom": 2.86, "band_gap_eV": 3.45, "gap_is_direct": true, "least_direct_gap_eV": 3.45, "density_g_per_cm3": 4.75, "volume_Å3_per_atom": 29.61, "magnetic_order": "none", "dimensions_of_bonding": 2, "is_polar": false, "nearest_neighbours_Å": {"Cd–Br": 2.79, "Ca–Br": 2.87}, "neighbours": {"Ca": "6 Br at 2.87 Å [CaBr₆ octahedron]", "Cd": "6 Br (4 at 2.79 and 2 at 2.80 Å) [CdBr₆ octahedron]", "Br1": "3 Cd at 2.80 Å", "Br2": "2 Cd at 2.79 Å and 1 Ca at 2.87 Å"}, "lowest_mixture_of_other_formulas": [{"formula": "CdBr2", "space_group": "P6_3mc", "share_of_atoms": 0.75, "formation_energy_eV_per_atom": -1.048, "structure_is_from": "the Materials Project"}, {"formula": "CaBr2", "space_group": "R-3m", "share_of_atoms": 0.25, "formation_energy_eV_per_atom": -2.298, "structure_is_from": "Alexandria"}], "energy_above_that_mixture_meV_per_atom": 9}, "structure": {"cell": {"a": 8.065, "c": 18.927}, "sites": [["Ca", "3a", 0, 0, 0], ["Cd", "9e", 0.5, 0, 0], ["Br", "6c", 0, 0, 0.2512], ["Br", "18h", 0.1617, 0.8383, 0.5832]], "relaxed_in": "r²SCAN+rVV10", "before_relaxation": {"source": "a calculated one from the Alexandria database", "space_group": "R-3m", "cell": {"a": 8.211, "c": 20.704}, "sites": [["Ca", "3a", 0, 0, 0], ["Cd", "9e", 0.5, 0, 0], ["Br", "6c", 0, 0, 0.2579], ["Br", "18h", 0.1621, 0.8379, 0.5899]]}}, "notes_on_the_results": {"notes": ["Through its 6 Br, Ca shares edges with 6 Cd. Through its 6 Br, Cd shares edges with 2 Ca and 4 Cd.", "The strongest bonds, judged by their lengths, form layers, and the shortest contact between those is Br–Br at 3.87 Å.", "The CaBr₂ in the mixture lies 7 meV per atom below a measured form, which is in space group Pnnm (COD 4031227).", "No moments survive from a start with parallel spins.", "The band gap is direct, at Γ. The valence bands are as high at a point near k = (0.37, 0.37, 0), to within 0.01 eV. Here k is in the reciprocal axes of the conventional cell."]}, "run_times": {"relaxation_and_ground_state": ["The learned potential PET-MAD, first guess at the structure, which DFT may not use (12 atoms): 16 s on 4 vCPUs (AMD EPYC).", "r²SCAN+rVV10 single point (12 atoms, 3×3×3 k-mesh, spin-polarised): 18 s on 4 vCPUs (Intel Xeon).", "r²SCAN+rVV10 relaxation (12 atoms, 3×3×3 k-mesh, 6 steps): 12 s on 4 vCPUs (Intel Xeon).", "r²SCAN+rVV10 relaxation (12 atoms, 5×5×5 k-mesh, 2 steps): 6 s on 16 vCPUs (AMD EPYC).", "r²SCAN+rVV10 single point with band energies (12 atoms, 3×3×3 k-mesh, bands at 42 k-points): 8 s on 16 vCPUs (AMD EPYC).", "r²SCAN+rVV10 single point with band energies (12 atoms, 3×3×3 k-mesh, bands at 17 k-points): 11 s on 4 vCPUs (Intel Xeon).", "Together these used 7.5 vCPU-minutes."]}}